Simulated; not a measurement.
{"formula": "Ag2InAlO4", "space_group": "P-3m1", "property": "point defect", "of": {"defect": "Ho on Ag's site"}, "method": {"name": "r²SCAN supercell at one k-point, searched from several starting structures in PBEsol, corrected for its size, and set against HSE06's band edges, with the 4f electrons of Ho held in the core, as many as Ho³⁺ has", "program": "VASP 6.6.1, with our DFT code for the band edges and the permittivity, and pydefect 0.10.1 for the correction", "known_error": "This sort of defect wasn't checked systematically, but donors' levels deeper than 0.1 eV were 0.4 eV from measured ones on average, and anion vacancies' 0.6 eV; any level at which the 4f shell of Ho gains or loses an electron is missing, and so is any charge that needs one; formation energies were 0.5 eV off for Schottky and Frenkel pairs, nearly all in halides, and a like calculation of neutral oxygen vacancies was 0.8 eV off."}, "notes": ["Charges from +2 to 0 were calculated, in a supercell of 96 atoms whose images lie 10.6 Å apart. There, at one mean-value k-point, away from Γ, VASP relaxed ten defect structures with PBEsol, and then, with r²SCAN, the best at each charge that the defect held. A relaxation stops, often at its first step in the second functional, once it is predicted to gain under 4 meV more in the first or 8 meV in the second, and that gain is counted. One that runs out of steps may have up to 50 meV left. The size correction (after Kumagai and Oba) uses a static permittivity of 7.8 to 10.8 by axis.", "The 4f electrons of Ho are held in the core, so any band edge, level or trapping that they would bring is left out.", "Only the nearest neighbours are listed, so longer bonds may be left out.", "The remaining notes are on the crystal's structure and ground state.", "r²SCAN puts Cu's and Ag's filled d levels too high, so such a compound's gap is typically 0.8 to 1.5 eV too narrow, and can close."], "caution": "Some of these results are doubtful; see the notes after them.", "structure": {"cell": {"a": 3.071, "c": 12.557}, "sites": [["Ag", "2d", "1/3", "2/3", 0.2604], ["In", "1a", 0, 0, 0], ["Al", "1b", 0, 0, 0.5], ["O", "2d", "1/3", "2/3", 0.094], ["O", "2d", "1/3", "2/3", 0.4279]], "relaxed_in": "r²SCAN", "starting_structure": "a calculated one from the Open Quantum Materials Database"}, "values": {"host_band_gap_eV": 2.04, "stable_charges": [2, 1, 0], "further_charges_may_be_stable": true, "transition_levels": [{"charges": "+2/+1", "above_valence_band_eV": 1.98, "below_conduction_band_eV": 0.06}, {"charges": "+1/0", "above_valence_band_eV": null, "below_conduction_band_eV": null}], "formation_energy_with_fermi_level_at_valence_band_top_eV": {"+2": 2.5, "+1": 4.48, "0": null}, "formation_energy_with_fermi_level_in_mid_gap_eV": 4.55, "growth_for_these_energies": {"chemical_potentials_from_elements_at_0_K_eV": {"Ho": -9.04, "Ag": 0.0}, "in_equilibrium_with": ["the phases into which the crystal would decompose, in its place", "elemental Ag", "solid AgAlO₂ from the Materials Project", "solid AgInO₂ from the Materials Project", "solid In₂O₃ from the Materials Project", "solid Ho₃Al₅O₁₂ from the Materials Project"]}, "unpaired_electrons_outside_4f_shells": {"+2": 0, "+1": 1}}, "ground_state": {"method": "r²SCAN", "program": "our DFT code", "energy_above_hull_meV_per_atom": 96, "magnetic_order": "none"}, "notes_on_the_results": {"notes": ["Aligned by the mean electrostatic potential, HSE06's valence-band top lies 0.69 eV below r²SCAN's, and its conduction-band bottom 0.20 eV above r²SCAN's, whose gap is 1.15 eV with the supercell's settings. Unless it is said below, a deep level stays put while those edges move, so its depth changes by that edge's shift.", "The level (+1/0) isn't given: a further electron may well be held like the one before it, but this method can't show how deeply. It isn't known whether the defect can turn negative. At a charge of +1 the electron has a wide orbital made of the band's own states, so that electron's energy is counted from the conduction-band bottom, and moves with it from r²SCAN to HSE06.", "At a charge of +2, it has 2 O at 2.08 to 2.10 Å, where Ag had 2 O at 2.10 Å, and lies 0.4 Å off the site. At a charge of +1, with one unpaired electron, it has 2 O at 2.09 to 2.12 Å, where Ag had 2 O at 2.10 Å.", "By these energies the crystal can't form from O₂ at 1000 K and 1 bar (−1.10 eV for O), so, of the growths that its competing phases allow, the one that needs the least of that gas is taken, whether or not it is the best. These energies put the crystal 96 meV per atom above its competing phases of other formulas, so it is taken as level with them, which narrows the chemical potentials' range or fixes them.", "These further numbers aren't settled. By r²SCAN's own states, at +2, +1 and 0, (+1/0) lies 0.17 eV inside the conduction band. A carrier in a wide orbital is counted from its band edge there, and moves with it from r²SCAN to HSE06. The energy of so spread an electron depends on the cell. At its one k-point, the perfect crystal's lowest empty level lies 0.45 eV above the conduction-band bottom.", "These numbers aren't settled, and are only for information. With the Fermi level at the valence-band top, the formation energy came out at 6.47 eV or less at a charge of 0. A bound isn't a run's energy, but that of the next charge with a weakly bound carrier added.", "No growth is in equilibrium with so unstable a crystal. Its own atoms' chemical potentials are on average 0.10 eV higher than those that are used, and one element's may be many times that, which would shift the formation energies, but not the levels."]}, "run_times": {"this_property": ["Our DFT code, r²SCAN single point (8 atoms, 144 k-points): 8 s on 4 vCPUs (Intel Xeon).", "Our DFT code, HSE06 single point with band energies (8 atoms, 225 k-points, bands at 2 k-points): 27 s on 16 vCPUs (AMD EPYC).", "Our DFT code, r²SCAN single point with band energies (8 atoms, 225 k-points, bands at 4 k-points): 9 s on 4 vCPUs (Intel Xeon).", "Our DFT code, r²SCAN DFPT Γ-point phonons, permittivity and Born charges with their ground state (8 atoms, 225 k-points, further k-points of its own for the field's response): 31 s on 16 vCPUs (AMD EPYC).", "pydefect, finite-size charge corrections, 8 runs: 2 to 3 s each on 4 vCPUs (AMD EPYC), summing to 23 s.", "Its runs, timed or not, include those on the perfect crystal, and any on an element, but not those behind its hull of competing phases."]}}